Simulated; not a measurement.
{"formula": "AgGa4Te7", "space_group": "Pmn2_1", "property": "electric field gradients and quadrupole couplings", "method": {"name": "r²SCAN+rVV10", "program": "dft", "known_error": "In our tests on 74 crystals, none a known magnet or with a U, 83 quadrupole couplings lay typically 10% from the measured ones, but small ones can be far off, and in four salts with nearly degenerate d orbitals Fe's Mössbauer splittings were mostly 1.6 to 3 times too large."}, "notes": ["The gradients are for atoms at rest. Vzz is the tensor's principal value of largest size. A coupling is the size of eQVzz/h, for the isotope's tabulated quadrupole moment Q (Stone, IAEA, INDC(NDS)-0833, 2021). A site's number counts its element's sites in the structure's order.", "Spin–orbit coupling is left out, which can move the gradients at and beside Te. In our tests it moved some heavy elements' by next to nothing, and Bi's in Bi₂Se₃ by over half.", "The gradients are those of the magnetic state, whose order, uneven filling of the orbitals or slight distortion can give a site a gradient or an asymmetry that the structure's symmetry forbids. Where it makes a site's atoms differ, the largest is given. An NQR line leaves out the hyperfine field of that order, which would split it.", "The remaining notes are on the crystal's structure and ground state.", "The ground state's band edges weren't searched for again with spin–orbit coupling, so its gap with that may be too wide. The ground state's two gaps alone don't show whether spin–orbit coupling has inverted the bands.", "r²SCAN+rVV10 can choose the wrong magnetic order, or give one to a crystal that really has none."], "caution": "Some of these results are doubtful; see the notes after them.", "structure": {"cell": {"a": 15.969, "b": 7.39, "c": 6.993}, "sites": [["Ag", "2a", 0, 0.1685, 0], ["Ga", "4b", 0.1285, 0.672, 0.0856], ["Ga", "4b", 0.2395, 0.8298, 0.5716], ["Te", "2a", 0, 0.8147, 0.9099], ["Te", "4b", 0.1061, 0.6543, 0.4531], ["Te", "4b", 0.1399, 0.355, 0.9149], ["Te", "4b", 0.2336, 0.1686, 0.4492]], "relaxed_in": "r²SCAN+rVV10", "starting_structure": "a calculated one from the Alexandria database"}, "values": {"sites": {"Ag": {"Vzz_1e21_V_per_m2": 14.7, "asymmetry": 0.14}, "Ga1": {"Vzz_1e21_V_per_m2": 3.03, "asymmetry": 0.85, "Vzz_axis": "at 78° to its shortest bond (to Te)", "isotope": "69Ga", "quadrupole_coupling_size_MHz": 12.5, "highest_NQR_line_MHz": 6.99}, "Ga2": {"Vzz_1e21_V_per_m2": 2.08, "asymmetry": 0.43, "Vzz_axis": "at 78° to its shortest bond (to Te)", "isotope": "69Ga", "quadrupole_coupling_size_MHz": 8.62, "highest_NQR_line_MHz": 4.44}, "Te1": {"Vzz_1e21_V_per_m2": -30.9, "asymmetry": 0.72}, "Te2": {"Vzz_1e21_V_per_m2": -32.2, "asymmetry": 0.22}, "Te3": {"Vzz_1e21_V_per_m2": -29.0, "asymmetry": 0.8}, "Te4": {"Vzz_1e21_V_per_m2": -25.4, "asymmetry": 0.29}}}, "ground_state": {"method": "r²SCAN+rVV10", "program": "dft", "energy_above_hull_meV_per_atom": 105, "magnetic_order": "antiferromagnetic"}, "notes_on_the_results": {"notes": ["By Löwdin's projections, Ga1's p orbital along the axis of Vzz holds 0.61 electrons, and the two across it 0.65 each on average; Ga2's p orbital along the axis of Vzz holds 0.62 electrons, and the two across it 0.65 each on average. These counts move charge from anions to cations, so they compare only between sites with like neighbours, and to about 0.03 electron. In our tests an imbalance of under 0.2 electron followed the gradient poorly.", "Where the asymmetry is near 1, Vzz's sign and axis say little.", "The remaining notes are on the crystal's structure and ground state.", "In r²SCAN+rVV10, a gap as narrow as this crystal's is often half the real one, or less."]}, "run_times": {"this_property": ["r²SCAN+rVV10 single point with electric field gradients (48 atoms, 72 k-points, spin-polarised): 15 min on 32 vCPUs (Intel Xeon).", "r²SCAN+rVV10 single point (48 atoms, 72 k-points, spin-polarised): 19 min on 32 vCPUs (Intel Xeon).", "Together these used 18 vCPU-hours."]}}